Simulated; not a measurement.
{"series": "A dangling bond takes a halogen from a molecule (the surface: Si(100)-(2×1), with one H on each dimer atom; the site: 1; the atom's end groups: none; the atom's bonds to the solid: 3)", "what_changes": "the etchant", "about": "These values are gathered from the members' own records, and the series may have further members that aren't given here. A pair of members is compared in the methods that have both. The methods disagree on it if two put it in opposite orders, each by more than any stated margin, and it's otherwise too close to tell if one is within that margin. Signs are counted likewise. A percentage is null where the mean size is within the margin. Agreement between methods doesn't show that they're right.", "quantities": [{"quantity": "the barrier from the lowest earlier minimum on the surface to the saddle, in eV", "methods_and_checks": [{"for": ["BCl₃", "Br₂", "CCl₄", "CF₃I", "CF₄", "CHF₃", "CH₂F₂", "CH₃Cl", "CH₃F", "COF₂", "ClF₃", "C₂F₆", "FNO", "F₂", "HBr", "HCl", "IF₅", "NF₃", "PF₅", "SF₄", "SF₆", "XeF₂"], "about": "Plane-wave PAW DFT on slabs in VASP 6.6.1, with no zero-point terms. A learned potential proposed the structures, r²SCAN+rVV10 converged them, and any other method is a single point on those. For five abstractions of H from silanes and germane by H or Br atoms in the gas, whose measured activation energies are 0.03 to 0.22 eV, r²SCAN+rVV10 and HSE06-D3(BJ) gave no barrier, and CCSD(T) on r²SCAN+rVV10's paths was 67% too low, so all missed our mark. These checks, and any counts of repeated searches, are from calculations in our DFT code, another code. The quickest 26 of 28 steps that were searched afresh in both codes had the same sort of outcome, though in one a search found only a part of the path. Their r²SCAN+rVV10 barriers and other energies differed by a mean 0.018 eV (under 2%), and by at most 0.05 eV but for two reaction energies (0.13 and 0.28 eV), whose searches probably found different products. The other 2 weren't compared. RPBE has no dispersion term, so can put a state that dispersion binds, as it does a large adsorbed molecule, far too high. The methods' agreement is therefore also counted without it. A value “on a cluster” is a hybrid's on the slab, corrected to the named method on a cluster that is cut from it, and so isn't independent of that hybrid's."}, {"for": ["Cl₂", "HF"], "about": "Plane-wave PAW DFT on slabs in VASP 6.6.1, with no zero-point terms. A learned potential proposed the structures, r²SCAN+rVV10 converged them, and any other method is a single point on those. For five abstractions of H from silanes and germane by H or Br atoms in the gas, whose measured activation energies are 0.03 to 0.22 eV, r²SCAN+rVV10 and HSE06-D3(BJ) gave no barrier, and CCSD(T) on r²SCAN+rVV10's paths was 67% too low, so all missed our mark. These checks, and any counts of repeated searches, are from calculations in our DFT code, another code. The quickest 26 of 28 steps that were searched afresh in both codes had the same sort of outcome, though in one a search found only a part of the path. Their r²SCAN+rVV10 barriers and other energies differed by a mean 0.018 eV (under 2%), and by at most 0.05 eV but for two reaction energies (0.13 and 0.28 eV), whose searches probably found different products. The other 2 weren't compared. RPBE has no dispersion term, so can put a state that dispersion binds, as it does a large adsorbed molecule, far too high. The methods' agreement is therefore also counted without it."}]}, {"quantity": "the largest rise on the whole way from the reactants to the products, any desorption included, in eV"}, {"quantity": "the saddle's energy from the gas, in eV", "methods_and_checks": [{"for": ["BCl₃", "Br₂", "CCl₄", "CF₃I", "CF₄", "CHF₃", "CH₂F₂", "CH₃Cl", "CH₃F", "COF₂", "ClF₃", "C₂F₆", "FNO", "F₂", "HBr", "HCl", "IF₅", "NF₃", "PF₅", "SF₄", "SF₆", "XeF₂"], "about": "Plane-wave PAW DFT on slabs in VASP 6.6.1, with no zero-point terms. A learned potential proposed the structures, r²SCAN+rVV10 converged them, and any other method is a single point on those. For five abstractions of H from silanes and germane by H or Br atoms in the gas, whose measured activation energies are 0.03 to 0.22 eV, r²SCAN+rVV10 and HSE06-D3(BJ) gave no barrier, and CCSD(T) on r²SCAN+rVV10's paths was 67% too low, so all missed our mark. These checks, and any counts of repeated searches, are from calculations in our DFT code, another code. The quickest 26 of 28 steps that were searched afresh in both codes had the same sort of outcome, though in one a search found only a part of the path. Their r²SCAN+rVV10 barriers and other energies differed by a mean 0.018 eV (under 2%), and by at most 0.05 eV but for two reaction energies (0.13 and 0.28 eV), whose searches probably found different products. The other 2 weren't compared. RPBE has no dispersion term, so can put a state that dispersion binds, as it does a large adsorbed molecule, far too high. The methods' agreement is therefore also counted without it. A value “on a cluster” is a hybrid's on the slab, corrected to the named method on a cluster that is cut from it, and so isn't independent of that hybrid's."}, {"for": ["Cl₂", "HF"], "about": "Plane-wave PAW DFT on slabs in VASP 6.6.1, with no zero-point terms. A learned potential proposed the structures, r²SCAN+rVV10 converged them, and any other method is a single point on those. For five abstractions of H from silanes and germane by H or Br atoms in the gas, whose measured activation energies are 0.03 to 0.22 eV, r²SCAN+rVV10 and HSE06-D3(BJ) gave no barrier, and CCSD(T) on r²SCAN+rVV10's paths was 67% too low, so all missed our mark. These checks, and any counts of repeated searches, are from calculations in our DFT code, another code. The quickest 26 of 28 steps that were searched afresh in both codes had the same sort of outcome, though in one a search found only a part of the path. Their r²SCAN+rVV10 barriers and other energies differed by a mean 0.018 eV (under 2%), and by at most 0.05 eV but for two reaction energies (0.13 and 0.28 eV), whose searches probably found different products. The other 2 weren't compared. RPBE has no dispersion term, so can put a state that dispersion binds, as it does a large adsorbed molecule, far too high. The methods' agreement is therefore also counted without it."}]}, {"quantity": "the adsorption energy, in eV", "methods_and_checks": [{"for": ["BCl₃", "CCl₄", "CF₃I", "CF₄", "CHF₃", "CH₂F₂", "CH₃Cl", "CH₃F", "COF₂", "C₂F₆", "HBr", "HCl", "IF₅", "NF₃", "PF₅", "SF₄", "SF₆"], "about": "Plane-wave PAW DFT on slabs in VASP 6.6.1, with no zero-point terms. A learned potential proposed the structures, r²SCAN+rVV10 converged them, and any other method is a single point on those. For five abstractions of H from silanes and germane by H or Br atoms in the gas, whose measured activation energies are 0.03 to 0.22 eV, r²SCAN+rVV10 and HSE06-D3(BJ) gave no barrier, and CCSD(T) on r²SCAN+rVV10's paths was 67% too low, so all missed our mark. These checks, and any counts of repeated searches, are from calculations in our DFT code, another code. The quickest 26 of 28 steps that were searched afresh in both codes had the same sort of outcome, though in one a search found only a part of the path. Their r²SCAN+rVV10 barriers and other energies differed by a mean 0.018 eV (under 2%), and by at most 0.05 eV but for two reaction energies (0.13 and 0.28 eV), whose searches probably found different products. The other 2 weren't compared. RPBE has no dispersion term, so can put a state that dispersion binds, as it does a large adsorbed molecule, far too high. The methods' agreement is therefore also counted without it. A value “on a cluster” is a hybrid's on the slab, corrected to the named method on a cluster that is cut from it, and so isn't independent of that hybrid's."}, {"for": ["Cl₂"], "about": "Plane-wave PAW DFT on slabs in VASP 6.6.1, with no zero-point terms. A learned potential proposed the structures, r²SCAN+rVV10 converged them, and any other method is a single point on those. For five abstractions of H from silanes and germane by H or Br atoms in the gas, whose measured activation energies are 0.03 to 0.22 eV, r²SCAN+rVV10 and HSE06-D3(BJ) gave no barrier, and CCSD(T) on r²SCAN+rVV10's paths was 67% too low, so all missed our mark. These checks, and any counts of repeated searches, are from calculations in our DFT code, another code. The quickest 26 of 28 steps that were searched afresh in both codes had the same sort of outcome, though in one a search found only a part of the path. Their r²SCAN+rVV10 barriers and other energies differed by a mean 0.018 eV (under 2%), and by at most 0.05 eV but for two reaction energies (0.13 and 0.28 eV), whose searches probably found different products. The other 2 weren't compared. RPBE has no dispersion term, so can put a state that dispersion binds, as it does a large adsorbed molecule, far too high. The methods' agreement is therefore also counted without it."}], "members": [{"member": "BCl₃", "note": "Its own record lists a doubt. The gas is whole there, but already has a chemical bond to the surface.", "r²SCAN+rVV10": -0.53, "CCSD(T) on a cluster": -0.42, "HSE06-D3(BJ)": -0.59, "rev-vdW-DF2": -0.62, "RPBE": 0.28, "ωB97M-V on a cluster": -0.45}, {"member": "CCl₄", "note": "Its own record lists a doubt.", "r²SCAN+rVV10": -0.36, "HSE06-D3(BJ)": -0.46, "rev-vdW-DF2": -0.39, "RPBE": 0.26, "ωB97M-V on a cluster": -0.42}, {"member": "CF₃I", "note": "Its own record lists a doubt.", "r²SCAN+rVV10": -0.32, "HSE06-D3(BJ)": -0.42, "rev-vdW-DF2": -0.36, "RPBE": 0.13, "ωB97M-V on a cluster": -0.37}, {"member": "CF₄", "note": "Its own record lists a doubt.", "r²SCAN+rVV10": -0.18, "CCSD(T) on a cluster": -0.14, "HSE06-D3(BJ)": -0.15, "rev-vdW-DF2": -0.17, "RPBE": 0.12, "ωB97M-V on a cluster": -0.14}, {"member": "CHF₃", "note": "Its own record lists a doubt.", "r²SCAN+rVV10": -0.21, "CCSD(T) on a cluster": -0.15, "HSE06-D3(BJ)": -0.17, "rev-vdW-DF2": -0.18, "RPBE": 0.16, "ωB97M-V on a cluster": -0.15}, {"member": "CH₂F₂", "note": "Its own record lists a doubt.", "r²SCAN+rVV10": -0.2, "CCSD(T) on a cluster": -0.17, "HSE06-D3(BJ)": -0.18, "rev-vdW-DF2": -0.18, "RPBE": 0.12, "ωB97M-V on a cluster": -0.18}, {"member": "CH₃Cl", "note": "Its own record lists a doubt.", "r²SCAN+rVV10": -0.24, "CCSD(T) on a cluster": -0.26, "HSE06-D3(BJ)": -0.28, "rev-vdW-DF2": -0.25, "RPBE": 0.16, "ωB97M-V on a cluster": -0.26}, {"member": "CH₃F", "note": "Its own record lists a doubt.", "r²SCAN+rVV10": -0.24, "CCSD(T) on a cluster": -0.2, "HSE06-D3(BJ)": -0.2, "rev-vdW-DF2": -0.22, "RPBE": 0.17, "ωB97M-V on a cluster": -0.2}, {"member": "COF₂", "note": "Its own record lists a doubt.", "r²SCAN+rVV10": -0.23, "CCSD(T) on a cluster": -0.2, "HSE06-D3(BJ)": -0.22, "rev-vdW-DF2": -0.21, "RPBE": 0.16, "ωB97M-V on a cluster": -0.2}, {"member": "Cl₂", "note": "Its own record lists a doubt.", "r²SCAN+rVV10": -0.3, "HSE06-D3(BJ)": -0.32, "rev-vdW-DF2": -0.34, "RPBE": 0.11}, {"member": "C₂F₆", "note": "Its own record lists a doubt.", "r²SCAN+rVV10": -0.26, "HSE06-D3(BJ)": -0.2, "rev-vdW-DF2": -0.23, "RPBE": 0.18, "ωB97M-V on a cluster": -0.2}, {"member": "HBr", "note": "Its own record lists a doubt.", "r²SCAN+rVV10": -0.3, "CCSD(T) on a cluster": -0.12, "HSE06-D3(BJ)": -0.31, "rev-vdW-DF2": -0.36, "RPBE": -0.07, "ωB97M-V on a cluster": -0.15}, {"member": "HCl", "note": "Its own record lists a doubt.", "r²SCAN+rVV10": -0.23, "CCSD(T) on a cluster": -0.16, "HSE06-D3(BJ)": -0.27, "rev-vdW-DF2": -0.25, "RPBE": 0.04, "ωB97M-V on a cluster": -0.18}, {"member": "IF₅", "note": "Its own record lists a doubt.", "r²SCAN+rVV10": -0.34, "HSE06-D3(BJ)": -0.39, "rev-vdW-DF2": -0.33, "RPBE": 0.21, "ωB97M-V on a cluster": -0.37}, {"member": "NF₃", "note": "Its own record lists a doubt.", "r²SCAN+rVV10": -0.17, "CCSD(T) on a cluster": -0.11, "HSE06-D3(BJ)": -0.11, "rev-vdW-DF2": -0.14, "RPBE": 0.14, "ωB97M-V on a cluster": -0.11}, {"member": "PF₅", "note": "Its own record lists a doubt. The gas is whole there, but already has a chemical bond to the surface.", "r²SCAN+rVV10": -0.38, "HSE06-D3(BJ)": -0.25, "rev-vdW-DF2": -0.46, "RPBE": 0.23, "ωB97M-V on a cluster": -0.18}, {"member": "SF₄", "note": "Its own record lists a doubt. The gas is whole there, but already has a chemical bond to the surface.", "r²SCAN+rVV10": -0.64, "CCSD(T) on a cluster": -0.27, "HSE06-D3(BJ)": -0.47, "rev-vdW-DF2": -0.59, "RPBE": 0.01, "ωB97M-V on a cluster": -0.34}, {"member": "SF₆", "note": "Its own record lists a doubt.", "r²SCAN+rVV10": -0.24, "HSE06-D3(BJ)": -0.24, "rev-vdW-DF2": -0.22, "RPBE": 0.18, "ωB97M-V on a cluster": -0.22}], "agreement": {"margin": 0.03, "all methods but CCSD(T) on a cluster and RPBE and ωB97M-V on a cluster": {"on_each_member's_sign": {"agree": 18, "disagree": 0}, "on_each_pair's_order": {"agree": 102, "disagree": 6, "too_close_to_tell": 45}}, "all methods": {"on_each_member's_sign": {"agree": 1, "disagree": 16, "too_close_to_tell": 1}, "on_each_pair's_order": {"agree": 20, "disagree": 83, "too_close_to_tell": 50}}, "HSE06-D3(BJ) against r²SCAN+rVV10": {"on_each_member's_sign": {"agree": 18, "disagree": 0}, "on_each_pair's_order": {"agree": 106, "disagree": 5, "too_close_to_tell": 42}, "mean_difference": 0.00778, "mean_absolute_difference_as_percent_of_the_mean_size": 18.2, "mean_absolute_difference_in_changes_between_members_as_percent_of_their_mean_size": 64.3}, "rev-vdW-DF2 against r²SCAN+rVV10": {"on_each_member's_sign": {"agree": 18, "disagree": 0}, "on_each_pair's_order": {"agree": 115, "disagree": 0, "too_close_to_tell": 38}, "mean_difference": -0.00722, "mean_absolute_difference_as_percent_of_the_mean_size": 11.4, "mean_absolute_difference_in_changes_between_members_as_percent_of_their_mean_size": 37.0}, "RPBE against r²SCAN+rVV10": {"on_each_member's_sign": {"agree": 1, "disagree": 16, "too_close_to_tell": 1}, "on_each_pair's_order": {"agree": 36, "disagree": 65, "too_close_to_tell": 52}, "mean_difference": 0.442, "mean_absolute_difference_as_percent_of_the_mean_size": 148.2, "mean_absolute_difference_in_changes_between_members_as_percent_of_their_mean_size": 134.2}, "ωB97M-V on a cluster against r²SCAN+rVV10": {"on_each_member's_sign": {"agree": 17, "disagree": 0}, "on_each_pair's_order": {"agree": 78, "disagree": 11, "too_close_to_tell": 47}, "mean_difference": 0.0559, "mean_absolute_difference_as_percent_of_the_mean_size": 25.0, "mean_absolute_difference_in_changes_between_members_as_percent_of_their_mean_size": 73.8}, "CCSD(T) on a cluster against r²SCAN+rVV10": {"on_each_member's_sign": {"agree": 11, "disagree": 0}, "on_each_pair's_order": {"agree": 26, "disagree": 6, "too_close_to_tell": 23}, "mean_difference": 0.0882, "mean_absolute_difference_as_percent_of_the_mean_size": 31.9, "mean_absolute_difference_in_changes_between_members_as_percent_of_their_mean_size": 69.7}}}, {"quantity": "the reaction energy, in eV", "methods_and_checks": [{"for": ["BCl₃", "Br₂", "CCl₄", "CF₃I", "CF₄", "CHF₃", "CH₂F₂", "CH₃Cl", "CH₃F", "COF₂", "ClF₃", "C₂F₆", "FNO", "F₂", "HBr", "HCl", "IF₅", "NF₃", "PF₅", "SF₄", "SF₆", "XeF₂"], "about": "Plane-wave PAW DFT on slabs in VASP 6.6.1, with no zero-point terms. A learned potential proposed the structures, r²SCAN+rVV10 converged them, and any other method is a single point on those. For five abstractions of H from silanes and germane by H or Br atoms in the gas, whose measured activation energies are 0.03 to 0.22 eV, r²SCAN+rVV10 and HSE06-D3(BJ) gave no barrier, and CCSD(T) on r²SCAN+rVV10's paths was 67% too low, so all missed our mark. These checks, and any counts of repeated searches, are from calculations in our DFT code, another code. The quickest 26 of 28 steps that were searched afresh in both codes had the same sort of outcome, though in one a search found only a part of the path. Their r²SCAN+rVV10 barriers and other energies differed by a mean 0.018 eV (under 2%), and by at most 0.05 eV but for two reaction energies (0.13 and 0.28 eV), whose searches probably found different products. The other 2 weren't compared. RPBE has no dispersion term, so can put a state that dispersion binds, as it does a large adsorbed molecule, far too high. The methods' agreement is therefore also counted without it. A value “on a cluster” is a hybrid's on the slab, corrected to the named method on a cluster that is cut from it, and so isn't independent of that hybrid's."}, {"for": ["Cl₂", "HF"], "about": "Plane-wave PAW DFT on slabs in VASP 6.6.1, with no zero-point terms. A learned potential proposed the structures, r²SCAN+rVV10 converged them, and any other method is a single point on those. For five abstractions of H from silanes and germane by H or Br atoms in the gas, whose measured activation energies are 0.03 to 0.22 eV, r²SCAN+rVV10 and HSE06-D3(BJ) gave no barrier, and CCSD(T) on r²SCAN+rVV10's paths was 67% too low, so all missed our mark. These checks, and any counts of repeated searches, are from calculations in our DFT code, another code. The quickest 26 of 28 steps that were searched afresh in both codes had the same sort of outcome, though in one a search found only a part of the path. Their r²SCAN+rVV10 barriers and other energies differed by a mean 0.018 eV (under 2%), and by at most 0.05 eV but for two reaction energies (0.13 and 0.28 eV), whose searches probably found different products. The other 2 weren't compared. RPBE has no dispersion term, so can put a state that dispersion binds, as it does a large adsorbed molecule, far too high. The methods' agreement is therefore also counted without it."}]}]}